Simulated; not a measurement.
{"formula": "YCrO4", "space_group": "I4_1/a", "property": "lattice thermal conductivity", "of": {"temperature_K": 300}, "method": {"name": "the phonons' Boltzmann equation with three-phonon, four-phonon and isotope scattering but none by spins, and wave-like tunnelling between branches, on forces from r²SCAN+U", "program": "The DFT code, phono3py 4.13 and FourPhonon 1.3, with our own scripts for the force constants", "known_error": "Our test against measurement left out runs that failed such a check."}, "notes": ["The crystal is taken as perfectly ordered, and any mixing of its elements on one kind of site, as in a solid solution, would usually lower the conductivity, and greatly if their masses differ widely.", "The forces are those of the antiferromagnetic state that was calculated, at 0 K. Heat that the spins carry is left out, and so is their scattering of phonons. That scattering would lower the lattice's part, above all where the spins are disordered. In our test at 300 K, MnF₂, MnO and MnTe, and NiO and Fe₂O₃ with a U, came out at 0.7 to 1.4 times their measured conductivities, but Cr₂O₃ at 3.4 times.", "Wavevectors q are in the reciprocal axes of the conventional cell.", "The remaining notes are on the crystal's structure and ground state.", "A real form can lie above another if it is made at high pressure or temperature. DFT can also misrank two forms, as r²SCAN puts rutile above anatase, and hcp Co above bcc.", "r²SCAN+U can choose the wrong magnetic order, or give one to a crystal that really has none."], "caution": "Some of these results are doubtful; see the notes after them.", "structure": {"origin_choice": 2, "cell": {"a": 5.002, "c": 11.254}, "sites": [["Y", "4a", 0, 0.25, 0.125], ["Cr", "4b", 0, 0.25, 0.625], ["O", "16f", 0.1428, 0.0069, 0.2976]], "relaxed_in": "r²SCAN+U (U = 1 eV on Cr)", "starting_structure": "a calculated one from the Materials Project"}, "values": {"conductivity_W_per_m_K": null}, "ground_state": {"method": "r²SCAN+U", "program": "dft", "energy_above_hull_meV_per_atom": 10, "magnetic_order": "antiferromagnetic", "kind_of_order_is_decided_in_this_method": false}, "notes_on_the_results": {"notes": ["The conductivity isn't settled, since the fitted force constants miss the harmonic forces by 6.1%, where the limit is 5%. That is a failure of the fit, which in a magnet or a metal can come of the electrons changing their state as the atoms move.", "The solution itself came to 7.20 W/(m K), as a mean over directions. That and the figures below may be far off, and count as no values. The force constants were fitted to the forces in 118 randomly displaced supercells, with Born charges found by perturbation theory with PBEsol+U, on the crystal as relaxed in that, with a U of 2.8 eV on Cr.", "By direction, the solution came to 7.95 W/(m K) in the plane of a and b, and 5.71 along c.", "The heat capacity is 2.64 MJ/(m³ K). In displacements as large as classical thermal motion's, the cubic forces are 15% of the harmonic ones. The strongest bonds set that figure, which says little of a loosely held atom. Over all the modes, most of which carry little heat, the phonons' widths are on average 1.5% of their frequencies. Four-phonon collisions make 3% of the scattering of those that carry the heat.", "Half of the heat is carried by phonons below 84 cm⁻¹, and nine tenths below 238, in a spectrum that reaches 896 and whose widest gap runs from 493 to 675. Half is carried by free paths of over 23 nm, in modes that hold 1.5% of the heat capacity. Half is carried by phonons that are faster than 3.4 km/s, and half by those that live longer than 6.2 ps. These medians follow whichever modes still carry the heat, so more scattering can raise them.", "By frequency, in steps of 50 cm⁻¹ from zero, the shares of the heat are 22, 38, 19, 9, 4, 3, 1 and 1%, with 4% above 400. By branch, counted from the lowest at each wavevector, the first 6 carry 26, 25, 22, 3, 3 and 3%, and the other 30 together 18%.", "These are the 8 modes with the largest shares of the heat on this mesh of 810 wavevectors, each with its number of equivalent wavevectors, its frequency, speed and lifetime, and their joint share: branch 3 at q = (1/9, 0, 0), ×4, 55 cm⁻¹, 7.4 km/s, 20 ps, 4.5%; branch 2 at q = (1/9, 0, 0), ×4, 28 cm⁻¹, 4.7 km/s, 47 ps, 4.3%; branch 3 at q = (1/9, 0, 1/5), ×8, 65 cm⁻¹, 6.8 km/s, 9.6 ps, 2.9%; branch 1 at q = (1/9, 0, 1/5), ×8, 32 cm⁻¹, 3.5 km/s, 32 ps, 2.7%; branch 2 at q = (1/9, 0, 1/5), ×8, 38 cm⁻¹, 4.0 km/s, 24 ps, 2.5%; branch 1 at q = (1/9, 1/9, 0), ×4, 36 cm⁻¹, 4.3 km/s, 33 ps, 2.1%; branch 3 at q = (1/9, 1/9, 1/5), ×8, 84 cm⁻¹, 6.5 km/s, 6.9 ps, 1.8%; branch 3 at q = (0, 0, 1/5), ×2, 40 cm⁻¹, 6.6 km/s, 25 ps, 1.7%. The modes nearest Γ also stand for the longer waves that the mesh misses, so their shares, and those of the lowest frequencies, depend on the mesh.", "It would be 3% higher without four-phonon scattering, the same with one isotope of each element, and the same by relaxation times. Tunnelling between modes gives 5% of it, or 0.35 W/(m K), which is left out of the shares of the heat above. Our own correction for the longest sound waves, which phono3py's mesh samples poorly, gives 11% of the conductivity. In grains of 100 nm, whose walls scatter every phonon, it is 5.32 W/(m K), or 74% as much. Of the heat in those grains, tunnelling aside, half is carried below 103 cm⁻¹ and nine tenths below 279, and the lowest three branches carry 65%. With the bulk crystal's tunnelling, the conductivity within such a grain is 5.82 W/(m K) along a, 5.82 along b and 4.33 along c. Tunnelling isn't calculated again for the mean values without four-phonon scattering, with one isotope of each element and in grains, but is held at 0.35 W/(m K).", "By the fitted force constants, the lowest optical mode at Γ is 148 cm⁻¹, moving the atoms mostly perpendicular to c, with 75% of its kinetic energy on Y, 13% on O and 12% on Cr; and the lowest mode of the waves that double the cell, at the zone-boundary point q = (0, 0, 1), is 88 cm⁻¹, moving the atoms mostly perpendicular to c, with 54% of its kinetic energy on Y, 24% on Cr and 22% on O.", "A separate calculation of its harmonic spectrum, by frozen waves, found no imaginary mode at its own wavevectors.", "The remaining notes are on the crystal's structure and ground state.", "The crystal lies 10 meV per atom above another structure of this formula, a measured one (COD 1008143) in space group I4_1/amd.", "The magnetic order is undecided, since the lowest states are too close to rank with confidence.", "The gap depends on the order: in r²SCAN+U and on the same k-points, another state, with a net moment of 1.0 μB per formula unit, has a gap that is 0.28 eV narrower.", "In our tests on oxides of tetravalent or pentavalent Cr, so narrow a gap in r²SCAN with a U was typically a quarter of HSE06's. So it may be several times too narrow, though the only one that we could set against measurement was too wide."]}, "run_times": {"this_property": ["Drawing of randomly displaced supercells: 2 s on 4 vCPUs (AMD EPYC).", "r²SCAN+U single point, 122 runs (spin-polarised): from 23 s (36 atoms, 16 k-points) to 2.3 min (60 atoms, 12 k-points) on 16 vCPUs, summing to 1.7 h.", "PBEsol+U single point, 5 runs (12 atoms, spin-polarised): from 7 s (36 k-points, light settings) to 22 s (288 k-points) on 4 vCPUs (AMD EPYC), summing to 66 s.", "PBEsol+U search for the lowest filling of the orbitals, 2 runs (12 atoms, 16 k-points, spin-polarised, light settings): 3 to 17 s each on 4 vCPUs (AMD EPYC).", "PBEsol+U relaxation (12 atoms, 128 k-points, spin-polarised, 5 steps): 13 s on 16 vCPUs (AMD EPYC).", "PBEsol+U single point with band energies (12 atoms, 288 k-points, bands at 143 k-points, spin-polarised): 20 s on 16 vCPUs (AMD EPYC).", "PBEsol+U single point with band energies (12 atoms, 288 k-points, bands at 21 k-points, spin-polarised): 26 s on 4 vCPUs (AMD EPYC).", "PBEsol+U DFPT permittivity and Born charges with their ground state (12 atoms, 200 k-points, 480-point k-mesh for the field's response in a reduced basis, 1,120-point k-mesh for the sum of the electric susceptibility, spin-polarised): 7.2 min on 16 vCPUs (AMD EPYC).", "phono3py and FourPhonon, phonon Boltzmann transport with three-phonon scattering and randomly sampled four-phonon processes, after a fit of force constants to given forces (12 atoms, 810 three-phonon q-points): 3.2 min on 16 vCPUs (AMD EPYC).", "Together these used 31 vCPU-hours."]}}